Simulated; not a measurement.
{"formula": "Zn3(BO3)2", "space_group": "P-1", "property": "large polarons", "method": {"name": "r²SCAN, by Fröhlich's model and Feynman's solution of it, from the band masses, the Born charges and the vibrations at Γ", "program": "dft", "known_error": "In our tests on six simple semiconductors and halides, the electrons' coupling lay within 20% of the value that follows from measurements in five (listed by Devreese, arXiv:cond-mat/0004497) and was half of it in CuCl (whose measured phonon we took from memory), and holes, edges of d or f bands and compounds of Pb, Bi or Po weren't tested."}, "notes": ["Masses are in electron masses, at the polar phonons' energy from each band edge, and α is the Fröhlich coupling. The model leaves out short-range forces, which can trap a carrier whatever its α.", "Here k is in the reciprocal vectors of the cell that is given.", "The remaining notes are on the crystal's structure and ground state.", "The gap in r²SCAN is typically 20 to 30% too narrow, by our tests."], "structure": {"cell": {"a": 6.292, "b": 8.234, "c": 10.016, "alpha": 90.16, "beta": 90.25, "gamma": 73.27}, "sites": [["Zn", "2i", 0.0151, 0.2885, 0.4186], ["Zn", "2i", 0.1083, 0.0665, 0.1566], ["Zn", "2i", 0.2227, 0.1054, 0.6767], ["Zn", "2i", 0.2498, 0.4006, 0.076], ["Zn", "2i", 0.4389, 0.7171, 0.1782], ["Zn", "2i", 0.4806, 0.7221, 0.6605], ["B", "2i", 0.1572, 0.577, 0.326], ["B", "2i", 0.1829, 0.5867, 0.8247], ["B", "2i", 0.3391, 0.9006, 0.9164], ["B", "2i", 0.3354, 0.9324, 0.4131], ["O", "2i", 0.0031, 0.3081, 0.1156], ["O", "2i", 0.0257, 0.7162, 0.3915], ["O", "2i", 0.1691, 0.0088, 0.8442], ["O", "2i", 0.1813, 0.0631, 0.3497], ["O", "2i", 0.2199, 0.5932, 0.1966], ["O", "2i", 0.2288, 0.4225, 0.3894], ["O", "2i", 0.2401, 0.6161, 0.6965], ["O", "2i", 0.3053, 0.4478, 0.8945], ["O", "2i", 0.3296, 0.9042, 0.0535], ["O", "2i", 0.3273, 0.9138, 0.5495], ["O", "2i", 0.4903, 0.2136, 0.1488], ["O", "2i", 0.498, 0.1787, 0.6597]], "relaxed_in": "r²SCAN", "starting_structure": "a calculated one from the Materials Project"}, "values": {"electron_frohlich_coupling": 2.09, "electron_polaron_binding_meV": 127, "electron_polaron_mass_m_e": 0.69, "hole_frohlich_coupling": null, "hole_polaron_binding_meV": null, "hole_polaron_mass_m_e": null, "mean_longitudinal_polar_phonon_meV": 59}, "ground_state": {"method": "r²SCAN", "program": "dft", "energy_above_hull_meV_per_atom": 25, "magnetic_order": "none"}, "notes_on_the_results": {"notes": ["ε∞ is 2.98 and ε₀ is 6.99, and 1/ε∞ − 1/ε₀, as a mean over directions, is 0.192. The longitudinal polar modes that screen most lie between 22 and 171 meV. One mean stands for them only roughly.", "Electrons, at Γ: the conductivity mass is 0.46, and α uses ⟨√m⟩² = 0.45. Summed over the polar modes, α is 2.09, and with a mean phonon of 59 meV the length √(ħ/2mω) is 12.0 Å. The polaron is bound by 127 meV, and its mass is 0.69.", "Holes, at a point near k = (0.38, 0.49, −0.32): the conductivity mass is 3.7, and α uses ⟨√m⟩² = 4.0. Summed over the polar modes, α is 6.35, and with a mean phonon of 58 meV the length √(ħ/2mω) is 4.0 Å. The polaron is bound by 417 meV, and its mass is 41. With the band's anisotropy, the coupling adds to the polaron's mass, to first order, as α = 7.36 would in a round band. By direction and band, the masses run from about 1.9 to 12 or more, so one mass stands for them only roughly. The polaron's binding and mass are unsure, since so strongly coupled a carrier may well trap itself and hop, which a large polaron's model doesn't describe. Many carriers would lie further from the edge than the band was followed, so the conductivity mass and the polaron's mass are rough. None of these numbers for the holes counts as a value, since in r²SCAN another valley at the zone-boundary point k = (0.5, 0, 0), or a flat stretch of the band, lies within 0.05 eV of their edge, and the model leaves that out.", "Each band within 0.12 eV of an edge is calculated out to 0.4 Å⁻¹ from it, and interpolated smoothly between the calculated directions. The conductivity mass is from the carriers' mean squared speed in those bands, by Boltzmann's weights. Their kT is set to two fifths of the phonons' energy, so that a parabolic band's current would be carried at that energy.", "For the coupling and the range of masses, a band is taken as a parabola in each direction, which understates α and the polaron's mass where it flattens further out. Where it doesn't reach the phonons' energy, the parabola is fitted where it comes nearest to that, and is rough. In the coupling, a split-off band counts by its Boltzmann factor at 300 K, or is left out if it's over 0.04 eV away and flat in some direction. A polaron's mass is the conductivity mass times the factor that Feynman's whole solution gives for the ellipsoid that best fits its band."]}, "run_times": {"this_property": ["r²SCAN DFPT Γ-point phonons, permittivity and Born charges with their ground state (44 atoms, 24 k-points, further k-points of its own for the field's response): 3.9 min on 16 vCPUs (AMD EPYC).", "r²SCAN single point with band energies, 6 runs (44 atoms, 24 k-points): from 9 s (bands at 1 k-point) to 1.8 min (bands at 197 k-points) on 16 vCPUs (AMD EPYC), summing to 4.4 min.", "Together these used 2.2 vCPU-hours."]}}